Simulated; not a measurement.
{"formula": "LaAuAl", "space_group": "Imm2", "property": "orbital make-up of the electronic states", "method": {"name": "r²SCAN, with Löwdin's projections of the states", "program": "our DFT code", "known_error": "In our tests on 61 crystals, our DFT code and VASP agreed within 0.05 eV on a centre and 1 point on a share nine times in ten, but another choice of orbitals often changes a share by 10 to 60% of itself, and typically moves a centre by 0.1 eV, or by 0.3 for an early metal's d and 0.7 for a metal's p."}, "notes": ["Our DFT code projects the states on free atoms' orbitals, made orthogonal by Löwdin's method, and our own script averages over energy, so counts and shares are approximate.", "A shell's centre is the mean energy of the middle 80% of its filled states, over all its element's atoms, and its marks are the means around their 10% and 90% points. Its count includes its share of the bonds, so a formally empty shell has one too.", "Energies are from the Fermi level, and states are counted down to −12 eV, or −17 for La 5d and Al 3p. A shell may have gaps between its marks, so its centre is a mean and needn't be a level. Weight in a distant band can pull a mark far out, and the centre too.", "Densities of states are of both spins, and are converged to about 5%, except beside narrow peaks and in dips. Those at the Fermi level are averaged over about 0.1 eV, so beside a steep edge they take in its tail.", "The rest of the states lies in shells that aren't named, such as most elements' outer s, or in no orbital, as between the atoms. Most metals' empty p shells aren't projected on, so their neighbours' counts and shares take in part of that weight.", "The d shell of La is wide enough to take in part of the neighbours' states, so its weight in the filled states and at the Fermi level can be too high.", "The f shell of La is empty in the free atom, so its count is mixed in from other states, and its weight in the filled states and at the Fermi level depends much on the projection.", "These states are calculated without spin–orbit coupling, which would split Au 5d."], "structure": {"cell": {"a": 4.649, "b": 7.726, "c": 7.909}, "sites": [["La", "2a", 0, 0, 0], ["La", "2b", 0, 0.5, 0.0674], ["Au", "4d", 0, 0.2242, 0.369], ["Al", "4d", 0, 0.3122, 0.7022]], "relaxed_in": "r²SCAN", "starting_structure": "a calculated one from the Open Quantum Materials Database"}, "values": {"filled_shells": {"La 5d": {"electrons_per_atom": 2.2, "centre_eV": -2.45, "lower_mark_eV": -6.0, "upper_mark_eV": -0.3}, "La 4f": {"electrons_per_atom": 0.2, "centre_eV": -1.81, "lower_mark_eV": -5.2, "upper_mark_eV": -0.2}, "Au 5d": {"electrons_per_atom": 9.5, "centre_eV": -5.04, "lower_mark_eV": -5.7, "upper_mark_eV": -4.1}, "Al 3p": {"electrons_per_atom": 2.3, "centre_eV": -2.18, "lower_mark_eV": -5.5, "upper_mark_eV": -0.4}}, "states_at_the_fermi_level_per_eV_per_atom": 0.52, "mean_states_per_eV_per_atom_in_ranges_from_the_fermi_level": {"−1.5 to 0 eV": 0.63, "−0.3 to 0 eV": 0.45, "0 to 0.3 eV": 0.64, "0 to 1.5 eV": 0.64}, "shares_at_the_fermi_level_percent": {"La 5d": 55, "Al 3p": 20, "La 4f": 5, "Au 5d": 3, "the rest": 17}, "states_at_the_fermi_level_per_eV_per_atom_of_its_element": {"La 5d": 0.85, "La 4f": 0.081, "Au 5d": 0.052, "Al 3p": 0.31}}, "ground_state": {"method": "r²SCAN", "program": "our DFT code", "energy_above_hull_meV_per_atom": 0, "magnetic_order": "none"}, "notes_on_the_results": {"notes": ["Within 1.5 eV of the Fermi level the density of states, per eV and atom and averaged over about 0.1 eV, is highest (0.98) at +0.70 eV. It stays above half of that from +0.53 to +0.97 eV. Within 1.5 eV of the Fermi level it is lowest (0.28) at the lower end of that range."]}, "run_times": {"this_property": ["Our DFT code, r²SCAN single point with density of states (6 atoms, 9×9×9 k-mesh, 16×16×16 k-mesh for the density of states): 43 s on 16 vCPUs (AMD EPYC)."]}}